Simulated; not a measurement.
{"formula": "CdSb2S3Br2", "space_group": "C2/m", "property": "Bader charges", "method": {"name": "r²SCAN+rVV10, with Bader's analysis of the density", "program": "our DFT code", "known_error": "In our tests on over 100 crystals, our DFT code's and VASP's mean charges of an element differed by 0.01 e in the median, and by about 0.3 e at most, in perchlorates, where our DFT code's match a calculation with all the electrons."}, "notes": ["Sites are numbered by element in the order of the structure's list, and are given only where an element's atoms differ by 0.05 e or more.", "A Bader charge is not an oxidation state: in a salt it's usually smaller, and in an alloy it also counts how the atoms share the space.", "Our own script averages the atoms' charges, and gives any maximum of the density on a bond between two like atoms of a non-metal or metalloid to those atoms.", "The values leave out spin–orbit coupling.", "The remaining notes are on the crystal's structure and ground state.", "The gap in r²SCAN+rVV10 is typically 20 to 30% too narrow, by our tests."], "structure": {"cell": {"a": 20.582, "b": 3.902, "c": 12.102, "beta": 119.48}, "sites": [["Cd", "4i", 0.1477, 0, 0.4405], ["Sb", "4i", 0.2058, 0, 0.0905], ["Sb", "4i", 0.452, 0, 0.212], ["S", "4i", 0.0332, 0, 0.2111], ["S", "4i", 0.1824, 0, 0.871], ["S", "4i", 0.3961, 0, 0.9778], ["Br", "4i", 0.289, 0, 0.6528], ["Br", "4i", 0.3985, 0, 0.4586]], "relaxed_in": "r²SCAN+rVV10", "starting_structure": "a calculated one from the Open Quantum Materials Database"}, "values": {"mean_charges_e": {"Cd": 1.05, "Sb": 1.28, "S": -0.82, "Br": -0.58}, "charges_of_unlike_sites_e": {"S1": -0.8, "S2": -0.88, "S3": -0.77}, "mean_basin_volumes_Å3": {"Cd": 16.7, "Sb": 22.9, "S": 27.0, "Br": 33.7}}, "ground_state": {"method": "r²SCAN+rVV10", "program": "our DFT code", "energy_above_hull_meV_per_atom": 6, "magnetic_order": "none"}, "run_times": {"this_property": ["Our DFT code, r²SCAN+rVV10 single point with Bader charges (16 atoms, 90 k-points): 13 s on 16 vCPUs (AMD EPYC)."]}}